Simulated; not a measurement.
{"formula": "La3ScSb4", "space_group": "P2/c", "property": "orbital make-up of the electronic states", "method": {"name": "r²SCAN+rVV10, with Löwdin's projections of the states", "program": "our DFT code", "known_error": "In our tests on 61 crystals, our DFT code and VASP agreed within 0.05 eV on a centre and 1 point on a share nine times in ten, but another choice of orbitals often changes a share by 10 to 60% of itself, and typically moves a centre by 0.1 eV, or by 0.3 for an early metal's d and 0.7 for a metal's p."}, "notes": ["Our DFT code projects the states on free atoms' orbitals, made orthogonal by Löwdin's method, and our own script averages over energy, so counts and shares are approximate.", "A shell's centre is the mean energy of the middle 80% of its filled states, over all its element's atoms, and its marks are the means around their 10% and 90% points. Its count includes its share of the bonds, so a formally empty shell has one too.", "Energies are from the Fermi level, and states are counted down to −12 eV, or −17 for La 5d, Sc 3d, Sb 5s and Sb 5p. A shell may have gaps between its marks, so its centre is a mean and needn't be a level. Weight in a distant band can pull a mark far out, and the centre too.", "Densities of states are of both spins, and are converged to about 5%, except beside narrow peaks and in dips. Those at the Fermi level are averaged over about 0.1 eV, so beside a steep edge they take in its tail.", "The rest of the states lies in shells that aren't named, such as most elements' outer s, or in no orbital, as between the atoms. Most metals' empty p shells aren't projected on, so their neighbours' counts and shares take in part of that weight.", "The d shells of La and Sc are wide enough to take in part of the neighbours' states, so their weight in the filled states and at the Fermi level can be too high.", "The f shell of La is empty in the free atom, so its count is mixed in from other states, and its weight in the filled states and at the Fermi level depends much on the projection.", "These states are calculated without spin–orbit coupling, which would split Sb 5p."], "structure": {"cell": {"a": 7.802, "b": 9.026, "c": 7.819, "beta": 109.53}, "sites": [["La", "2e", 0, 0.1235, 0.25], ["La", "2e", 0, 0.6284, 0.25], ["La", "2f", 0.5, 0.3725, 0.25], ["Sc", "2f", 0.5, 0.8764, 0.25], ["Sb", "4g", 0.2584, 0.3657, 0.5098], ["Sb", "4g", 0.2697, 0.1144, 0.9994]], "relaxed_in": "r²SCAN+rVV10", "starting_structure": "a calculated one from the Alexandria database"}, "values": {"filled_shells": {"La 5d": {"electrons_per_atom": 2.0, "centre_eV": null, "lower_mark_eV": null, "upper_mark_eV": -0.9}, "La 4f": {"electrons_per_atom": 0.2, "centre_eV": -1.26, "lower_mark_eV": -4.0, "upper_mark_eV": -0.5}, "Sc 3d": {"electrons_per_atom": 1.6, "centre_eV": -1.62, "lower_mark_eV": null, "upper_mark_eV": -0.9}, "Sb 5s": {"electrons_per_atom": 1.5, "centre_eV": -8.63, "lower_mark_eV": -9.1, "upper_mark_eV": -8.1}, "Sb 5p": {"electrons_per_atom": 3.8, "centre_eV": -1.83, "lower_mark_eV": -3.0, "upper_mark_eV": -0.9}}, "states_at_the_fermi_level_per_eV_per_atom": 0.092, "mean_states_per_eV_per_atom_in_ranges_from_the_fermi_level": {"−1.5 to 0 eV": 0.75, "−0.3 to 0 eV": 0.092, "0 to 0.3 eV": 0.11, "0 to 1.5 eV": 0.4}, "shares_at_the_fermi_level_percent": {"La 5d": 41, "Sb 5p": 38, "Sc 3d": 10, "La 4f": 9, "the rest": 3}, "states_at_the_fermi_level_per_eV_per_atom_of_its_element": {"La 5d": 0.1, "La 4f": 0.022, "Sc 3d": 0.073, "Sb 5s": 0.0, "Sb 5p": 0.07}}, "ground_state": {"method": "r²SCAN+rVV10", "program": "our DFT code", "energy_above_hull_meV_per_atom": 50, "magnetic_order": "none"}, "notes_on_the_results": {"notes": ["Part of La 5d lies far down, among the s bands, which pull its lower mark down to −7.4 eV, and can pull its centre too, which comes out at −2.26 eV, so neither is given as a value.", "Part of Sc 3d lies far down, among the s bands, which pull its lower mark down to −4.9 eV, so that isn't given as a value.", "Within 1.5 eV of the Fermi level the density of states, per eV and atom and averaged over about 0.1 eV, is highest (1.95) at the lower end of that range. Within 1.5 eV of the Fermi level it is lowest (0.080) at −0.05 eV."]}, "run_times": {"this_property": ["Our DFT code, r²SCAN+rVV10 single point with density of states (16 atoms, 100 k-points, 648-point k-mesh for the density of states): 71 s on 16 vCPUs (AMD EPYC)."]}}